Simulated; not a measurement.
{"formula": "YMnInSe3", "space_group": "Cmcm", "property": "magnetic ordering temperature, exchange couplings and magnons", "method": {"name": "r²SCAN linear response, with a classical Monte Carlo", "program": "The DFT code and UppASD 6.0.2"}, "notes": ["The spins are turned slightly, with all the electrons free to relax, and the energy is mapped on E = −Σ J e·e over pairs of unit vectors, so a positive J favours parallel spins.", "The magnons are from linear spin-wave theory without anisotropy.", "The Curie–Weiss temperature is much rougher than an ordering temperature, and can have the wrong sign where couplings compete.", "A coupling's neighbours are the number of such pairs that an atom of its first site has, on average.", "With the same couplings, quantum spins S would have mean-field and Curie–Weiss temperatures (S + 1)/S times as large as these classical ones.", "The remaining notes are on the crystal's structure and ground state.", "Without a U, the gap in r²SCAN+rVV10 of a compound with moments on an open d shell can be several times too narrow.", "r²SCAN+rVV10 can choose the wrong magnetic order, or give one to a crystal that really has none."], "caution": "Some of these results are doubtful; see the notes after them.", "values": {"neel_temperature_K": 100, "mean_field_temperature_K": 235, "curie_weiss_temperature_K": -324, "model_keeps_the_order": true, "magnon_bandwidth_meV": 29, "fastest_magnon_speed_km_per_s": 18, "slowest_magnon_speed_km_per_s": 1.4, "mean_spins_with_what_they_induce_μB": {"Mn": 4.89}, "chief_couplings": [{"pair": "Mn–Mn", "distance_Å": 4.11, "neighbours": 2, "spins": "opposed", "J_meV": -21.0}, {"pair": "Mn–Mn", "distance_Å": 5.64, "neighbours": 2, "spins": "parallel", "J_meV": -3.8}, {"pair": "Mn–Mn", "distance_Å": 6.98, "neighbours": 4, "spins": "opposed", "J_meV": -6.5}, {"pair": "Mn–Mn", "distance_Å": 7.33, "neighbours": 4, "spins": "half opposed", "J_meV": -0.7}, {"pair": "Mn–Mn", "distance_Å": 8.22, "neighbours": 4, "spins": "half opposed", "J_meV": -1.1}, {"pair": "Mn–Mn", "distance_Å": 8.22, "neighbours": 2, "spins": "parallel", "J_meV": 0.0}]}, "structure": {"cell": {"a": 4.108, "b": 14.077, "c": 10.986}, "sites": [["Y", "4a", 0, 0, 0], ["Mn", "4c", 0, 0.4548, 0.25], ["In", "4c", 0, 0.7464, 0.25], ["Se", "4c", 0, 0.063, 0.25], ["Se", "8f", 0, 0.3651, 0.0561]], "relaxed_in": "r²SCAN+rVV10", "starting_structure": "a calculated one from the Alexandria database"}, "ground_state": {"method": "r²SCAN+rVV10", "program": "dft", "energy_above_hull_meV_per_atom": 64, "magnetic_order": "antiferromagnetic"}, "notes_on_the_results": {"notes": ["In this calculation it is an insulator.", "All of one atom's couplings add up to: Mn +60.9 meV. In such a sum each counts as positive where it favours this order. The model fades them out between 7 and 14 Å, and each sum is of the faded ones, though the chief couplings are given whole. In the model, parallel spins lie 72 meV per spin above this order, with the structure held.", "This order isn't quite stable in the model, but cooling it in UppASD finds nothing that is lower by a thousandth of its energy.", "In one direction its order has next to no stiffness, since its layers or chains are hardly coupled or since couplings cancel, and a lone layer or chain of such spins never quite orders. So the Monte Carlo's figure is only an estimate: the temperature at which the order spreads across the finite sample that was simulated, or across one of its layers. Whether and where the real crystal orders would depend on its anisotropy and on quantum fluctuations, which are left out.", "The response is on a k-mesh of 45 points, with a smearing of 0.05 eV.", "For Cr, Mn, Fe and Ni, r²SCAN's couplings are usually too strong (judging by Alaei et al., arXiv:2504.15764). Classical spins order too low, which partly hides that in the temperature."]}, "run_times": {"this_property": ["r²SCAN single point (24 atoms, 24 k-points, spin-polarised, light settings): 14 s on 16 vCPUs (AMD EPYC).", "r²SCAN single point with exchange couplings (24 atoms, 45 k-points, spin-polarised): 27 min on 16 vCPUs (Intel Xeon).", "UppASD, classical Heisenberg Monte Carlo temperature scan with the model's ground state and spin waves (4 spins and 144 couplings per cell, supercells of some thousands of spins): 2.5 min on 2 vCPUs (AMD EPYC).", "Together these used 7.4 vCPU-hours."]}}